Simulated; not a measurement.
{"formula": "TlSbP2S6", "space_group": "P2_1", "property": "point defect", "of": {"defect": "Cl on S's site", "site": ["S", "2a", 0.3309, 0.4247, 0.0003]}, "method": {"name": "HSE06 supercell at one k-point, with the atoms held where r²SCAN+rVV10 left them after a search in PBEsol, and corrected for its size", "program": "VASP 6.6.1, with our DFT code for the band gap and the permittivities, and pydefect 0.10.1 for the correction"}, "notes": ["Only the nearest neighbours are listed, so longer bonds may be left out.", "In such a compound of Tl, HSE06's gap may be too wide as well as too narrow, and the levels' depths err with it.", "The remaining notes are on the crystal's structure and ground state.", "The gap in r²SCAN+rVV10 is typically 20 to 30% too narrow, by our tests."], "structure": {"cell": {"a": 6.592, "b": 7.667, "c": 9.597, "beta": 91.13}, "sites": [["Tl", "2a", 0.1898, 0, 0.006], ["Sb", "2a", 0.3159, 0.7119, 0.4834], ["P", "2a", 0.1939, 0.2917, 0.3259], ["P", "2a", 0.3002, 0.5106, 0.1916], ["S", "2a", 0.0707, 0.7062, 0.7529], ["S", "2a", 0.0897, 0.6964, 0.2291], ["S", "2a", 0.1683, 0.4069, 0.5206], ["S", "2a", 0.3309, 0.4247, 0.0003], ["S", "2a", 0.4123, 0.1014, 0.3245], ["S", "2a", 0.441, 0.0863, 0.6991]], "relaxed_in": "r²SCAN+rVV10", "starting_structure": "a calculated one from the Materials Project"}, "values": {"host_band_gap_eV": 2.63, "stable_charges": [1, -1], "transition_levels": [{"charges": "+1/-1", "above_valence_band_eV": 1.58, "below_conduction_band_eV": 1.06}]}, "ground_state": {"method": "r²SCAN+rVV10", "program": "our DFT code", "energy_above_hull_meV_per_atom": 0, "magnetic_order": "none"}, "notes_on_the_results": {"notes": ["Charges from +3 to −1 were calculated, in a supercell of 60 atoms whose images lie 10.1 Å apart. There, at one mean-value k-point, away from Γ, VASP relaxed 18 defect structures with PBEsol, and then, with r²SCAN+rVV10, the best at each charge that the defect held. A relaxation stops, often at its first step in the second functional, once it is predicted to gain under 4 meV more in the first or 8 meV in the second, and that gain is counted. One that runs out of steps may have up to 50 meV left. The size correction (after Kumagai and Oba) uses a static permittivity of 13 to 24 by axis. Of three sites it is on the one that is lowest at a charge of +1, by 0.02 and 0.35 eV in PBEsol. Its other charges were started only there, and on another site its levels may differ. Of the six sites that S has, only three were calculated.", "VASP then ran HSE06 on four of the defect's structures and on the perfect cell, with the atoms held. Those are the states that were stable in r²SCAN or might become so, and the hybrid hasn't tested any other charge. The valence-band top is the perfect cell's highest level, moved by r²SCAN's step from its k-point to the true top, and the gap of 2.6 eV is HSE06's by our DFT code. These values leave out spin–orbit coupling, which narrows the ground state's gap by 0.06 eV.", "As the Fermi level rises through the gap, the defect's charge goes from +1 to −1. (+1/−1) lies 1.58 eV above the valence-band top and 1.06 eV below the conduction-band bottom. It takes more than one electron at once (negative U), and there the charge 0 lies 0.52 eV higher.", "Counting from the valence-band top, the study from r²SCAN+rVV10's energies, in the same gap, has (+1/−1) at 1.51 eV.", "At a charge of +1, it has 1 P at 2.05 Å, where S had 1 P at 1.96 Å. At a charge of −1, it has 3 Tl at 3.04 to 3.15 Å, 1 P at 3.07 Å and 4 S at 3.17 to 3.52 Å, where S had 1 P at 1.96 Å and 1 Tl at 3.21 Å, and lies 1.0 Å off the site."], "on_the_method": {"known_error": "Twenty donors' levels were 0.13 eV from measured ones on average, but the eight deeper than 0.1 eV were 0.3 off and the worst 1.2."}}, "run_times": {"this_property": ["Our DFT code, r²SCAN single point (20 atoms, 24 k-points): 18 s on 4 vCPUs (AMD EPYC).", "Our DFT code, r²SCAN single point (20 atoms, 80 k-points): 13 s on 16 vCPUs (AMD EPYC).", "Our DFT code, r²SCAN single point with band energies, 3 runs (20 atoms, 24 k-points): from 12 s (bands at 20 k-points) to 23 s (bands at 74 k-points) on 16 vCPUs (AMD EPYC), summing to 51 s.", "Our DFT code, HSE06 single point with band energies (20 atoms, 24 k-points, bands at 3 k-points): 1.8 min on 32 vCPUs (Intel Xeon).", "Our DFT code, r²SCAN single point with band energies (20 atoms, 36 k-points, bands at 4 k-points): 36 s on 4 vCPUs (Intel Xeon).", "Our DFT code, r²SCAN DFPT Γ-point phonons, permittivity and Born charges with their ground state (20 atoms, 36 k-points, further k-points of its own for the field's response): 67 s on 16 vCPUs (AMD EPYC).", "pydefect, finite-size charge corrections, 38 runs: 1 to 3 s each on 4 vCPUs (AMD EPYC), summing to 81 s.", "Its runs, timed or not, include those on the perfect crystal, and the semilocal search for the defect's structures."]}}